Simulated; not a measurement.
{"formula": "NaB15", "space_group": "Imma", "property": "relaxed structure and ground state", "method": {"name": "PBE", "program": "dft", "in_general": "The crystal is relaxed with density functional theory in a plane-wave PAW code, using PBE, a GGA functional, with spin. DFT starts from a learned potential's guess (PET-MAD or PET-OMat) where that lies near the starting structure, and from the starting structure too where the guess goes far. A few collinear magnetic orders are tried wherever a moment survives, and the relaxation keeps the starting symmetry unless such an order lowers it. All this is at 0 K, for perfectly ordered crystals, without zero-point energy, spin–orbit coupling, a Hubbard U or long-range dispersion forces."}, "structure": {"cell": {"a": 5.845, "b": 10.297, "c": 8.415}, "sites": [["Na", "4e", 0, 0.25, 0.1613], ["B", "4e", 0, 0.25, 0.753], ["B", "8h", 0, 0.1013, 0.6529], ["B", "8h", 0, 0.1454, 0.8939], ["B", "8h", 0, 0.1648, 0.4536], ["B", "16j", 0.1607, 0.0478, 0.3346], ["B", "16j", 0.2476, 0.0811, 0.5366]], "relaxed_in": "PBE", "starting_structure": "a calculated one from the Materials Project", "before_relaxation": {"space_group": "Imma", "cell": {"a": 5.837, "b": 10.263, "c": 8.427}, "sites": [["Na", "4e", 0, 0.25, 0.1617], ["B", "4e", 0, 0.25, 0.7557], ["B", "8h", 0, 0.1026, 0.6514], ["B", "8h", 0, 0.1452, 0.8965], ["B", "8h", 0, 0.1648, 0.4522], ["B", "16j", 0.1605, 0.0471, 0.3343], ["B", "16j", 0.2473, 0.0815, 0.5357]]}}, "values": {"volume_Å3_per_atom": 7.91, "density_g_per_cm3": 2.43, "formation_energy_eV_per_atom": -0.051, "band_gap_eV": 0.0, "magnetic_order": "none"}, "notes_on_the_results": {"notes": ["Relaxed NaB₁₅: space group Imma, 32 atoms in the primitive cell, 7.91 Å³ per atom, 2.43 g/cm³", "Neighbours: Na has 16 B at 2.49 to 2.88 Å [4 more B at 3.20 Å]. B1 has 4 B (2 at 1.60 and 2 at 1.75 Å). B2 has 7 B (6 at 1.75 to 1.80 and 1 at 2.08 Å). B3 has 4 B (1 at 1.60, 2 at 1.72 and 1 at 2.08 Å) and 1 Na at 2.49 Å. B4 has 6 B at 1.75 to 1.83 Å and 1 Na at 2.61 Å. B5 has 6 B at 1.77 to 1.88 Å and 2 Na at 2.71 and 2.88 Å. B6 has 6 B at 1.72 to 1.82 Å and 1 Na at 2.82 Å. The shortest Na–Na distance is 3.28 Å.", "Formation energy: −0.051 eV per atom, from bcc Na (space group Im-3m) and α-rhombohedral B (space group R-3m).", "Magnetism: no moments survive from a start with parallel spins.", "Band gap (PBE): none, as the valence and conduction bands overlap, by at least 0.08 eV. The density of states at the Fermi level, averaged over about 0.1 eV, is under 0.02 per eV per atom."]}, "run_times": {"this_calculation": ["The learned potential PET-MAD, first guess at the structure, which DFT may not use (32 atoms): 14 s on 4 vCPUs (Intel Xeon).", "PBE single point, 2 runs (32 atoms): 12 s (45 k-points, spin-polarised) and 18 s (144 k-points, light settings) on 4 vCPUs (Intel Xeon).", "PBE single point, 2 runs (32 atoms): 6 s (144 k-points, spin-polarised, light settings) and 10 s (360 k-points) on 16 vCPUs (Intel Xeon).", "PBE relaxation, 2 runs (32 atoms): 8 s (75 k-points, 8 steps) and 10 s (192 k-points, 4 steps) on 16 vCPUs (Intel Xeon).", "PBE single point with band energies, 4 runs (32 atoms, 192 k-points): from 4 s (bands at 15 k-points) to 96 s (bands at 518 k-points) on 16 vCPUs, summing to 2.1 min.", "Together these used 45 vCPU-minutes."]}}